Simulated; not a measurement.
{"formula": "MgPt6Zn8", "space_group": "R-3", "property": "Bader charges", "method": {"name": "r²SCAN, with Bader's analysis of the density", "program": "our DFT code", "known_error": "In our tests on over 100 crystals, our DFT code's and VASP's mean charges of an element differed by 0.01 e in the median, and by about 0.3 e at most, in perchlorates, where our DFT code's match a calculation with all the electrons."}, "notes": ["Sites are numbered by element in the order of the structure's list, and are given only where an element's atoms differ by 0.05 e or more.", "A Bader charge is not an oxidation state: in a salt it's usually smaller, and in an alloy it also counts how the atoms share the space.", "Our own script averages the atoms' charges, and gives any maximum of the density on a bond between two like atoms of a non-metal or metalloid to those atoms.", "Electrons between the atoms, as in an electride, count as an atom's unless the density has a maximum there.", "The values leave out spin–orbit coupling."], "structure": {"cell": {"a": 7.395, "c": 15.427}, "sites": [["Mg", "3a", 0, 0, 0], ["Pt", "18f", 0.0003, 0.3392, 0.9477], ["Zn", "6c", 0, 0, 0.3339], ["Zn", "18f", 0.001, 0.3273, 0.1188]], "relaxed_in": "r²SCAN", "starting_structure": "a calculated one from the Alexandria database"}, "values": {"mean_charges_e": {"Mg": 1.62, "Pt": -1.02, "Zn": 0.56}, "charges_of_unlike_sites_e": {"Zn1": 0.62, "Zn2": 0.54}, "mean_basin_volumes_Å3": {"Mg": 5.4, "Pt": 22.2, "Zn": 13.1}}, "ground_state": {"method": "r²SCAN", "program": "our DFT code", "energy_above_hull_meV_per_atom": 99, "magnetic_order": "none"}, "run_times": {"this_property": ["Our DFT code, r²SCAN single point with Bader charges (15 atoms, 448 k-points): 30 s on 16 vCPUs (Intel Xeon)."]}}